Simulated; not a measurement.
{"formula": "HgPaCl4", "space_group": "Imma", "property": "effective masses", "method": {"name": "r²SCAN+rVV10 without spin–orbit coupling or phonons, as the bare bands' conductivity masses, averaged over each edge's carriers at 300 K", "program": "The DFT code and BoltzTraP2 26.3.1"}, "notes": ["A carrier's mass is the harmonic mean over directions.", "The distance to the next band is the least at one k-point, among the states within 0.1 eV of the edge.", "A density-of-states mass is that of one band with both spins which would hold as many carriers.", "The moments are held in their order, which a real crystal may have lost at 300 K. Another order, even of nearly the same energy, can halve or double a heavy mass.", "Values are capped at 50 mₑ. A heavier mass is only rough, and the interpolation's noise can make it far too light.", "In reality an actinide's 5f bands are much changed by spin–orbit coupling and by correlation, which are left out, so the figures for any edge that is made of them are only a rough guide.", "Coordinates of k are in the reciprocal axes of the conventional cell.", "The remaining notes are on the crystal's structure and ground state.", "Few compounds of Pa have been made, so a missing competing phase is likelier than usual.", "A partly filled 5f shell has several states in r²SCAN, and a calculation can end in one that is up to 0.1 eV per atom above the lowest, with another gap and another ranking of the magnetic orders.", "r²SCAN puts the filled 5f levels of protactinium too high and the empty ones too low, so the real gap may be much wider than r²SCAN's, as it was by 1.5 to 2 eV in our tests of three dioxides.", "With spin–orbit coupling a gap in r²SCAN+rVV10 is usually too narrow, so it needn't be nearer the real one than the gap without.", "r²SCAN+rVV10 can choose the wrong magnetic order, or give one to a crystal that really has none."], "caution": "Some of these results are doubtful; see the notes after them.", "structure": {"cell": {"a": 7.54, "b": 17.322, "c": 6.196}, "sites": [["Hg", "4e", 0, 0.25, 0.2683], ["Pa", "4a", 0, 0, 0], ["Cl", "8g", 0.25, 0.0709, 0.25], ["Cl", "8h", 0, 0.1168, 0.7537]], "relaxed_in": "r²SCAN+rVV10", "starting_structure": "a calculated one from the Alexandria database"}, "values": {"electron_mass_mₑ": 6.2, "electron_masses_by_direction_mₑ": {"along c": 3.5, "along a": 5.2, "along b": "over 50"}, "electron_density_of_states_mass_mₑ": 4.5, "effective_density_of_conduction_states_at_300_K_per_cm3": 2.4e+20, "conduction_bottom_at": "zone-boundary point k = (0, 1, 0)", "distance_to_the_next_conduction_band_of_its_spin_eV": 0.06, "distance_to_the_conduction_bottom_of_the_other_spin_eV": 0.49, "hole_mass_mₑ": "over 50", "hole_masses_by_direction_mₑ": {"along b": "over 50", "along a": "over 50", "along c": "over 50"}, "hole_density_of_states_mass_mₑ": 13, "effective_density_of_valence_states_at_300_K_per_cm3": 1.2e+21, "valence_top_at": "Γ", "distance_to_the_next_valence_band_of_its_spin_eV": 0.0, "distance_to_the_valence_top_of_the_other_spin_eV": 0.43}, "ground_state": {"method": "r²SCAN+rVV10", "program": "dft", "energy_above_hull_meV_per_atom": 161, "magnetic_order": "ferromagnetic", "kind_of_order_is_decided_in_this_method": false}, "notes_on_the_results": {"notes": ["The conduction band comes within 0.02 eV of its bottom at Γ too.", "Electrons, whose edge lies at the zone-boundary point k = (0, 1, 0): 3.46 mₑ along c, 5.15 along a and 770 along b, with a harmonic mean of 6.19. Their band comes within 0.02 eV of that edge at Γ, where the gap counts as direct. Their density-of-states mass, that of one band with both spins which would hold as many carriers as all their valleys do, is 4.46 mₑ. At the edge's own wavevector, the next band of its spin lies 0.13 eV higher. Among the states within 0.1 eV of the edge, that vertical distance falls to about 0.06 eV. The other spin's edge lies about 0.49 eV higher.", "Holes, whose edge lies at Γ: 71 mₑ along b, 110 along a and 150 along c, with a harmonic mean of 100. Their density-of-states mass, that of one band with both spins which would hold as many carriers as all their valleys do, is 13.2 mₑ. At the edge's own wavevector, the next band of its spin lies 0.06 eV lower. Among the states within 0.1 eV of the edge, that vertical distance falls to zero. The other spin's edge lies about 0.43 eV lower.", "The gap of these bands, 0.90 eV, is well under HSE06's, 2.23, so their edges may be other states than the real ones, or have other shapes.", "The remaining notes are on the crystal's structure and ground state.", "The crystal's relaxation began in space group C2/c with 12 atoms in the primitive cell, and ended within 0.03 Å of the higher symmetry of space group Imma.", "The crystal's strongest bonds, judged by their lengths, formed layers before its relaxation, and now form a three-dimensional network.", "The ground state's moments on protactinium are the spins alone, without the orbital moments that spin–orbit coupling brings. The real moments on protactinium, and their order, may be quite different, or they may vanish.", "The magnetic order is undecided, since the lowest states are too close to rank with confidence."], "on_the_method": {"known_error": "We have no test on magnets or on bands as narrow as its electrons' and holes', whose masses depend strongly on the functional, and whose real carriers often hop as small polarons."}}, "run_times": {"this_property": ["r²SCAN+rVV10 single point with band energies, 5 runs (12 atoms, 100 k-points, spin-polarised): from 27 s (bands at 43 k-points) to 80 s (bands at 320 k-points) on 16 vCPUs (Intel Xeon), summing to 4.5 min.", "BoltzTraP2, band interpolation and Boltzmann transport (12 atoms, 9 bands, 347 irreducible k-points): 6 s on 4 vCPUs (AMD EPYC).", "Together these used 72 vCPU-minutes."]}}